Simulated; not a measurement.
{"formula": "Na2CeScSe4", "space_group": "P2/m", "property": "electric field gradients and quadrupole couplings", "method": {"name": "r²SCAN+rVV10", "program": "dft", "known_error": "In our tests on 74 crystals, none a known magnet or with a U, 83 quadrupole couplings lay typically 10% from the measured ones, but small ones can be far off, and in four salts with nearly degenerate d orbitals Fe's Mössbauer splittings were mostly 1.6 to 3 times too large."}, "notes": ["The gradients are for atoms at rest. Vzz is the tensor's principal value of largest size. A coupling is the size of eQVzz/h, for the isotope's tabulated quadrupole moment Q (Stone, IAEA, INDC(NDS)-0833, 2021). A site's number counts its element's sites in the structure's order.", "Spin–orbit coupling is left out, which can move the gradients at and beside Ce. In our tests it moved some heavy elements' by next to nothing, and Bi's in Bi₂Se₃ by over half.", "The gradients are those of the magnetic state, whose order, uneven filling of the orbitals or slight distortion can give a site a gradient or an asymmetry that the structure's symmetry forbids. Where it makes a site's atoms differ, the largest is given. An NQR line leaves out the hyperfine field of that order, which would split it.", "The remaining notes are on the crystal's structure and ground state.", "r²SCAN leaves the 4f electron of trivalent Ce at the Fermi level, which can make an insulator a metal. A partly filled 4f shell has several states in r²SCAN, and a calculation can end in one that is up to 0.1 eV per atom above the lowest.", "Beside the open 4f shell of trivalent Ce, Eu or Yb, the gap in r²SCAN+rVV10 usually opens at the 4f levels, and was 4 to 8 times too narrow in our tests on five oxides.", "r²SCAN+rVV10 can choose the wrong magnetic order, or give one to a crystal that really has none."], "caution": "Some of these results are doubtful; see the notes after them.", "structure": {"cell": {"a": 7.131, "b": 4.107, "c": 7.246, "beta": 109.02}, "sites": [["Na", "1a", 0, 0, 0], ["Na", "1e", 0.5, 0.5, 0], ["Ce", "1f", 0, 0.5, 0.5], ["Sc", "1g", 0.5, 0, 0.5], ["Se", "2m", 0.2654, 0, 0.7349], ["Se", "2n", 0.2759, 0.5, 0.2748]], "relaxed_in": "r²SCAN+rVV10", "starting_structure": "a calculated one from the Alexandria database"}, "values": {"sites": {"Na1": {"Vzz_1e21_V_per_m2": -0.114, "asymmetry": 0.3, "Vzz_axis": "at 42° to its shortest bond (to Se)", "isotope": "23Na", "quadrupole_coupling_size_MHz": 0.286, "highest_NQR_line_MHz": 0.145}, "Na2": {"Vzz_1e21_V_per_m2": -0.182, "asymmetry": 0.61, "Vzz_axis": "at 42° to its shortest bond (to Se)", "isotope": "23Na", "quadrupole_coupling_size_MHz": 0.458, "highest_NQR_line_MHz": 0.243}, "Ce": {"Vzz_1e21_V_per_m2": null}, "Sc": {"Vzz_1e21_V_per_m2": 0.67, "asymmetry": 0.88, "isotope": "45Sc", "quadrupole_coupling_size_MHz": 3.57, "highest_NQR_line_MHz": 0.701}, "Se1": {"Vzz_1e21_V_per_m2": 6.55, "asymmetry": 0.35}, "Se2": {"Vzz_1e21_V_per_m2": -7.08, "asymmetry": 0.39}}}, "ground_state": {"method": "r²SCAN+rVV10", "program": "dft", "energy_above_hull_meV_per_atom": 31, "magnetic_order": "ferromagnetic", "kind_of_order_is_decided_in_this_method": false}, "notes_on_the_results": {"notes": ["In 10²¹ V/m², Vzz comes out as +3.27 (asymmetry 0.84) at Ce. That isn't given as a value, since the f shell may be partly filled, and this calculation can't be relied on for which of its orbitals are filled.", "Where the asymmetry is near 1, Vzz's sign and axis say little.", "The remaining notes are on the crystal's structure and ground state.", "The magnetic order is undecided, since the lowest states are too close to rank with confidence.", "The gap depends on the order: in r²SCAN+rVV10 and on the same k-points, another state, with opposed spins and no net moment, has a gap that is 0.07 eV wider."]}, "run_times": {"this_property": ["r²SCAN+rVV10 single point with electric field gradients (8 atoms, 210 k-points, spin-polarised): 83 s on 16 vCPUs (Intel Xeon)."]}}